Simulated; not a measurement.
{"material": "I4/m Ti₄O₅(001) on Pm-3m ScPt₃(100)", "family": "joints between two conductors", "design": {"substrate": "ScPt3", "film": "Ti4O5", "fit": 1}, "method": "One abrupt interface between two stoichiometric slabs in vacuum, at 0 K, with the film strained to the substrate. Indices are on the axes of each space group's standard setting. Each crystal was relaxed beforehand in r²SCAN+rVV10 in VASP. The learned potential PET-MAD ranked its faces and endings, and with D3 chose the arrangement, and but for magnetic metals and some other magnets set the film's thinning and inner displacements and each slab's far face, which DFT holds as they are. r²SCAN+rVV10 in our DFT code (PAW, 480 eV, dipole correction) relaxed up to 6 Å on each side of the interface, and the same atoms of each slab alone, for up to three pairs of endings. The values are those of the pair with the highest work of separation less the cost of its two cuts, which is the potential's less what the bare slabs gain in DFT.", "check_against_measurements": {"summary": "The works were compared with published values for 30 pairs. The 6 pairs of solid elements, whose values rest on estimated surface energies, were 0.27 J/m² off (root mean square), but the 24 of a metal on a carbide, nitride or boride, mostly measured as liquid drops and then raised by 28% (the median by which the solid metals' calculated surface energies exceed their liquids' measured surface tensions), were 1.3 J/m² too high on average, and their differences hardly beat predicting none (1.15 against 1.26 J/m²). The work functions of 41 faces, nearly all of elements, were 0.31 eV off, and 0.11 eV too low on average. Works between other compounds, and the distance, are unchecked. About a fifth of the library was added after this comparison: most of its magnets, ordered alloys and semimetals, every crystal of over 24 atoms, and those with Pr, Nd or a noble gas.", "properties": {"work of separation": {"bar": "missed, with an error in a change of 1.18 J/m², against a bar of 0.45 and 1.44 for predicting no change", "least_change_taken_as_resolved": "1.45 J/m²"}, "contact potential": {"bar": "missed, with an error in a change of 0.41 eV, against a bar of 0.30 and 0.82 for predicting no change", "least_change_taken_as_resolved": "0.45 eV"}}}, "warnings": ["Nothing tests how far the two crystals would react in time, or whether this interface could be grown. Other faces, endings or oxygen contents can give very different values."], "caution": "Some of these results are doubtful; see the notes after them.", "substrate": {"formula": "ScPt3", "space_group": "Pm-3m", "lattice_lengths_A": [3.973, 3.973, 3.973], "face": "(100)", "cells_in_the_ending": 1, "outer_planes_before_relaxing": "Pt₂, ScPt at 2.0 Å", "on_the_relaxed_bare_face": "each element's outermost atom lies at a depth of 0.0 Å for Pt and 1.8 Å for Sc", "bare_work_function_eV": 5.27}, "film": {"formula": "Ti4O5", "space_group": "I4/m", "lattice_lengths_A": [6.59, 6.59, 4.143], "face": "(001)", "cells_in_the_ending": 1, "outer_planes_before_relaxing": "Ti₄O₅, Ti₄O₅ at 2.1 Å", "on_the_relaxed_bare_face": "each element's outermost atom lies at a depth of 0.0 Å for O and 0.4 Å for Ti", "note": "The lattice lengths are the unstrained crystal's, and the bare levels the strained film's.", "bare_work_function_eV": 2.13}, "fit": "2 cells of Ti₄O₅(001) on 5 of ScPt₃(100), with [1-10] along [012], in 78.9 Å² and 168 atoms; the film is strained by −4.7% and −4.7% in the plane and +3.5% along its normal", "values": {"work_of_separation_J_per_m2": 3.93, "shortest_distance_across_A": 2.38, "contact_potential_eV": -3.15}, "standard_errors": {}, "definitions": {"work_of_separation_J_per_m2": "The energy to part the interface into two relaxed slabs, with the film still strained.", "shortest_distance_across_A": "The shortest distance between an atom of the substrate and one of the film.", "contact_potential_eV": "The film's work function less the substrate's, on the bare faces that join."}, "search": ["the learned potential PET-MAD, with D3's dispersion, relaxed 32 placings of 2 pairs of endings, and has a work of separation of 3.96 J/m² for this one", "ScPt₃ ends, before relaxing and in one cell of its face, in Pt₂, ScPt at 2.0 Å", "Ti₄O₅ ends, before relaxing and in one cell of its face, in Ti₄O₅, Ti₄O₅ at 2.1 Å"], "other_endings": ["in the same DFT with ScPt₃ ending in ScPt, Pt₂ at 2.0 Å, which ranks 0.71 J/m² behind: contact potential −2.52 eV and work of separation 3.20 J/m², with a bare work function of 4.65 eV for ScPt₃ and O–Sc nearest across (its joined cell's furthest atom, of Ti, moved 0.66 Å)"], "bonding": "shortest distance across 2.38 Å (Ti–Pt, the film's atom first); contacts within 1.17 times their covalent radii and 0.7 Å of both atoms' shortest: Ti–Pt 30.4 per nm² at 2.38–3.15 Å", "structure": {"cell_A": [[3.973, 7.947, 0.0], [-7.947, 3.973, 0.0], [0.0, 0.0, 38.4]], "symbols": "Sc Pt Pt Pt Sc Pt Pt Pt Sc Pt Pt Pt Sc Pt Pt Pt Sc Pt Pt Pt Sc Pt Pt Pt Sc Pt Pt Pt Sc Pt Pt Pt Sc Pt Pt Pt Sc Pt Pt Pt Sc Pt Pt Pt Sc Pt Pt Pt Sc Pt Pt Pt Sc Pt Pt Pt Sc Pt Pt Pt Ti Ti Ti Ti O O O O O Ti Ti Ti Ti O O O O O Ti Ti Ti Ti O O O O O Ti Ti Ti Ti O O O O O Ti Ti Ti Ti O O O O O Ti Ti Ti Ti O O O O O Ti Ti Ti Ti O O O O O Ti Ti Ti Ti O O O O O Ti Ti Ti Ti O O O O O Ti Ti Ti Ti O O O O O Ti Ti Ti Ti O O O O O Ti Ti Ti Ti O O O O O", "substrate_atoms": 60, "positions_from_the_learned_potential_A": [[-3.97, 3.97, 7.43], [-1.99, 5.96, 7.51], [-3.97, 5.96, 9.45], [-1.99, 3.97, 9.45], [-3.98, 3.97, 11.45], [-1.99, 5.96, 11.45], [-3.97, 5.97, 13.41], [-1.98, 3.97, 13.42], [-3.97, 4.0, 15.4], [-1.96, 5.96, 15.39], [-3.93, 5.94, 17.43], [-1.97, 3.95, 17.43], [-3.97, 7.95, 7.43], [-1.99, 9.93, 7.51], [-3.97, 9.93, 9.45], [-1.99, 7.95, 9.45], [-3.98, 7.95, 11.45], [-1.99, 9.93, 11.45], [-3.99, 9.94, 13.42], [-1.99, 7.95, 13.4], [-3.91, 7.94, 15.4], [-2.02, 9.95, 15.36], [-3.95, 9.97, 17.44], [-2.0, 7.98, 17.45], [-3.97, 11.92, 7.43], [-5.96, 5.96, 7.51], [0.0, 1.99, 9.45], [-5.96, 3.97, 9.45], [3.97, 7.95, 11.45], [-5.96, 5.96, 11.45], [-0.0, 1.98, 13.41], [-5.97, 3.98, 13.42], [-0.02, 0.04, 15.41], [-5.96, 5.98, 15.37], [-0.0, 2.01, 17.49], [-5.95, 4.01, 17.35], [0.0, 3.97, 7.43], [1.98, 5.96, 7.51], [0.0, 5.96, 9.45], [1.99, 3.97, 9.45], [-0.0, 3.97, 11.45], [1.99, 5.96, 11.45], [0.01, 5.96, 13.42], [1.99, 3.98, 13.42], [-0.01, 3.92, 15.39], [2.0, 5.96, 15.42], [-0.03, 5.99, 17.38], [-5.95, 7.9, 17.36], [0.0, 7.95, 7.43], [-1.99, 1.99, 7.51], [0.0, 9.93, 9.45], [1.99, 7.95, 9.45], [-0.0, 7.95, 11.45], [-1.99, 1.99, 11.45], [-3.97, 1.99, 13.42], [1.98, 7.94, 13.43], [-0.03, 7.96, 15.39], [-1.99, 1.98, 15.4], [-0.05, 9.95, 17.32], [1.95, 7.99, 17.48], [-0.74, 6.34, 30.62], [-3.25, 9.47, 30.59], [-3.62, 6.64, 30.6], [-0.44, 9.2, 30.59], [-2.03, 7.89, 30.97], [-1.67, 10.71, 30.97], [-2.37, 5.13, 30.75], [0.76, 7.53, 30.88], [-4.78, 8.28, 30.93], [-4.87, 8.29, 28.79], [0.78, 7.48, 28.74], [-1.58, 10.61, 28.83], [-2.5, 5.13, 28.55], [1.93, 5.89, 28.67], [-3.54, 6.82, 28.65], [-0.49, 8.98, 28.52], [-3.23, 9.46, 28.59], [-0.86, 6.3, 28.66], [-0.93, 6.23, 26.6], [-3.22, 9.4, 26.45], [-3.58, 6.56, 26.66], [-0.56, 9.07, 26.38], [-2.08, 7.81, 26.5], [-1.62, 10.71, 26.67], [-2.53, 4.93, 26.43], [0.69, 7.45, 26.5], [-4.84, 8.18, 26.6], [-4.96, 8.15, 24.48], [0.71, 7.37, 24.33], [-1.68, 10.47, 24.58], [-2.63, 5.04, 24.35], [1.84, 5.77, 24.44], [-3.65, 6.69, 24.55], [-0.63, 8.83, 24.33], [-3.35, 9.37, 24.37], [-0.93, 6.14, 24.43], [-0.88, 6.18, 22.25], [-3.35, 9.23, 22.23], [-3.76, 6.46, 22.41], [-0.51, 8.97, 22.26], [-2.12, 7.7, 22.22], [-1.79, 10.48, 22.46], [-2.47, 4.92, 22.32], [0.67, 7.28, 22.24], [-4.93, 8.16, 22.38], [-4.75, 8.16, 19.52], [0.56, 7.24, 19.59], [-1.69, 10.28, 19.38], [-2.63, 5.09, 19.62], [1.87, 5.72, 20.0], [-3.88, 6.47, 20.31], [-0.36, 9.01, 20.24], [-3.36, 9.4, 20.3], [-0.85, 5.93, 20.29], [-6.7, 4.35, 30.62], [-1.26, 3.51, 30.59], [2.34, 8.63, 30.6], [1.54, 3.24, 30.59], [-0.04, 1.93, 30.97], [0.31, 4.75, 30.97], [-4.36, 11.09, 30.75], [-5.2, 5.54, 30.88], [-2.79, 2.32, 30.93], [-2.88, 2.33, 28.79], [-5.18, 5.5, 28.74], [0.41, 4.65, 28.83], [3.46, 7.12, 28.55], [-4.03, 3.9, 28.67], [-1.56, 0.86, 28.65], [1.5, 3.02, 28.52], [-1.24, 3.5, 28.59], [-6.82, 4.31, 28.66], [-6.89, 4.25, 26.6], [-1.23, 3.44, 26.45], [2.38, 8.55, 26.66], [1.42, 3.11, 26.38], [-0.09, 1.85, 26.5], [0.36, 4.75, 26.67], [3.43, 6.92, 26.43], [-5.27, 5.47, 26.5], [-2.85, 2.22, 26.6], [-2.97, 2.19, 24.48], [-5.26, 5.38, 24.33], [0.31, 4.51, 24.59], [3.33, 7.03, 24.35], [-4.12, 3.78, 24.44], [2.31, 8.68, 24.56], [1.35, 2.87, 24.35], [-1.36, 3.41, 24.37], [-6.89, 4.15, 24.42], [-6.83, 4.2, 22.24], [-1.37, 3.27, 22.22], [2.21, 8.44, 22.43], [1.47, 3.01, 22.29], [-0.13, 1.74, 22.24], [0.19, 4.52, 22.48], [-4.44, 10.88, 22.33], [-5.29, 5.29, 22.25], [-2.94, 2.2, 22.38], [-2.66, 2.13, 19.45], [-5.49, 5.33, 19.52], [0.28, 4.33, 19.37], [3.37, 7.06, 19.62], [-4.1, 3.76, 19.91], [2.13, 8.44, 20.35], [-6.38, 7.05, 20.29], [-1.39, 3.44, 20.3], [-6.8, 3.96, 20.27]], "relaxed_positions_A": [[-3.97, 3.97, 7.43], [-1.99, 5.96, 7.51], [-3.97, 5.96, 9.45], [-1.99, 3.97, 9.45], [-3.98, 3.97, 11.45], [-1.99, 5.96, 11.45], [-3.97, 5.95, 13.42], [-1.98, 3.97, 13.43], [-3.97, 3.97, 15.4], [-2.0, 5.99, 15.38], [-3.97, 5.92, 17.44], [-1.98, 4.06, 17.46], [-3.97, 7.95, 7.43], [-1.99, 9.93, 7.51], [-3.97, 9.93, 9.45], [-1.99, 7.95, 9.45], [-3.98, 7.95, 11.45], [-1.99, 9.93, 11.45], [-3.98, 9.94, 13.42], [-1.98, 7.95, 13.41], [-3.98, 7.94, 15.38], [-2.01, 9.92, 15.39], [-3.93, 9.96, 17.53], [-1.99, 7.94, 17.46], [-3.97, 11.92, 7.43], [-5.96, 5.96, 7.51], [0.0, 1.99, 9.45], [-5.96, 3.97, 9.45], [3.97, 7.95, 11.45], [-5.96, 5.96, 11.45], [-0.01, 1.97, 13.42], [-5.96, 3.97, 13.43], [-0.01, 0.01, 15.42], [-5.97, 5.97, 15.38], [0.09, 1.99, 17.55], [-5.95, 3.97, 17.32], [0.0, 3.97, 7.43], [1.98, 5.96, 7.51], [0.0, 5.96, 9.45], [1.99, 3.97, 9.45], [-0.0, 3.97, 11.45], [1.99, 5.96, 11.45], [0.0, 5.97, 13.43], [1.98, 3.97, 13.42], [-0.01, 3.91, 15.37], [2.0, 5.94, 15.4], [0.04, 5.89, 17.33], [-5.92, 7.89, 17.41], [0.0, 7.95, 7.43], [-1.99, 1.99, 7.51], [0.0, 9.93, 9.45], [1.99, 7.95, 9.45], [-0.0, 7.95, 11.45], [-1.99, 1.99, 11.45], [-3.97, 1.99, 13.43], [1.98, 7.95, 13.44], [-0.01, 8.0, 15.43], [-1.99, 1.99, 15.44], [-0.01, 9.94, 17.51], [2.01, 7.87, 17.5], [-0.98, 6.37, 30.66], [-3.49, 9.5, 30.64], [-3.86, 6.67, 30.64], [-0.68, 9.23, 30.64], [-2.27, 7.92, 31.01], [-1.91, 10.74, 31.01], [-2.61, 5.16, 30.79], [0.52, 7.56, 30.93], [-5.02, 8.31, 30.98], [-5.11, 8.32, 28.83], [0.54, 7.51, 28.78], [-1.82, 10.64, 28.87], [-2.74, 5.16, 28.6], [1.69, 5.92, 28.71], [-3.78, 6.85, 28.69], [-0.73, 9.01, 28.57], [-3.47, 9.5, 28.63], [-1.1, 6.33, 28.7], [-1.17, 6.26, 26.64], [-3.46, 9.43, 26.49], [-3.82, 6.6, 26.7], [-0.8, 9.1, 26.42], [-2.32, 7.84, 26.54], [-1.86, 10.74, 26.72], [-2.77, 4.96, 26.47], [0.45, 7.48, 26.55], [-5.08, 8.21, 26.64], [-5.1, 8.3, 24.53], [0.47, 7.37, 24.44], [-1.83, 10.58, 24.6], [-2.78, 5.08, 24.31], [1.65, 5.85, 24.46], [-3.91, 6.72, 24.56], [-0.73, 8.94, 24.38], [-3.45, 9.42, 24.44], [-1.16, 6.21, 24.47], [-1.05, 6.33, 22.27], [-3.52, 9.39, 22.37], [-3.86, 6.56, 22.41], [-0.79, 9.07, 22.27], [-2.32, 7.81, 22.34], [-1.94, 10.65, 22.5], [-2.68, 5.01, 22.21], [0.51, 7.48, 22.38], [-5.1, 8.19, 22.48], [-4.81, 8.25, 19.58], [-0.28, 7.72, 19.09], [-1.85, 10.46, 19.49], [-2.92, 5.05, 19.71], [1.85, 5.66, 20.09], [-4.03, 6.59, 20.34], [-0.8, 9.08, 20.4], [-3.5, 9.52, 20.39], [-0.95, 6.13, 20.27], [-6.94, 4.38, 30.66], [-1.5, 3.54, 30.64], [2.1, 8.66, 30.64], [1.3, 3.27, 30.64], [-0.28, 1.96, 31.01], [0.07, 4.78, 31.01], [-4.6, 11.12, 30.79], [-5.44, 5.57, 30.93], [-3.03, 2.35, 30.98], [-3.12, 2.36, 28.83], [-5.42, 5.53, 28.78], [0.17, 4.68, 28.87], [3.22, 7.15, 28.6], [-4.27, 3.93, 28.71], [-1.8, 0.89, 28.69], [1.26, 3.05, 28.57], [-1.48, 3.54, 28.63], [-7.06, 4.34, 28.7], [-7.13, 4.28, 26.64], [-1.47, 3.47, 26.49], [2.14, 8.58, 26.7], [1.19, 3.14, 26.42], [-0.33, 1.88, 26.54], [0.12, 4.78, 26.72], [3.19, 6.95, 26.47], [-5.51, 5.5, 26.55], [-3.09, 2.25, 26.64], [-3.12, 2.34, 24.55], [-5.49, 5.39, 24.42], [0.15, 4.61, 24.59], [3.17, 7.06, 24.36], [-4.3, 3.87, 24.46], [2.05, 8.7, 24.57], [1.26, 2.98, 24.37], [-1.48, 3.47, 24.41], [-7.12, 4.23, 24.48], [-7.02, 4.32, 22.3], [-1.56, 3.42, 22.3], [2.1, 8.56, 22.42], [1.2, 3.11, 22.26], [-0.32, 1.86, 22.33], [0.03, 4.68, 22.48], [-4.66, 10.97, 22.28], [-5.46, 5.5, 22.35], [-3.12, 2.24, 22.5], [-1.88, 2.04, 19.05], [-5.78, 5.48, 19.44], [0.16, 4.62, 19.5], [3.09, 7.09, 19.77], [-4.48, 4.03, 19.98], [2.08, 8.62, 20.43], [-6.57, 7.15, 20.34], [-1.5, 3.54, 20.33], [-7.02, 4.08, 20.3]], "largest_force_eV_per_A": 0.076}, "notes_on_the_results": {"warnings": ["The joined cell has rearranged, moving an atom of Ti in Ti₄O₅ by 1.8 Å, and another search could end elsewhere.", "The crystals have begun to react or mix, and the values include that. These atoms have lost at least half of their shortest bonds to their own crystal, and are bonded to the other: 2 Ti of Ti₄O₅ (from O to Pt)."]}, "run_times": ["structure search with the learned potential PET-MAD and D3 (168 atoms): 313 s on 16 vCPUs (Intel Xeon).", "r²SCAN+rVV10 relaxation of a slab in our DFT code, 7 runs (60 to 168 atoms): 59 to 2,104 s each on 16 vCPUs (AMD EPYC, Intel Xeon).", "r²SCAN+rVV10 single point of a slab in our DFT code, 5 runs (60 to 168 atoms): 40 to 423 s each on 16 vCPUs (AMD EPYC, Intel Xeon)."]}